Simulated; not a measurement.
{"step": "CCHC(C)CHCHCC* → CCHCCHCHCC* + C*", "face": "Ru(0001)", "about": "Part of a network of reactions for the thermal atomic layer deposition of Ru on itself. The slab was cut from the crystal at rev-vdW-DF2's lattice (a = 2.711, c = 4.276 Å), and is 6.4 Å thick, with its lowest 50% of atoms held. In rev-vdW-DF2's tests of this slab with Cl, CO and an adatom, a finer k-mesh than the energies' moved an energy of adsorption by up to 0.01 eV (0.5%), a wider cell (where the site was the same) by 0.01 eV (0.6%), and more held layers by 0.07 eV (3.3%), where the percentages are of those energies' mean size.", "method": "Plane-wave PAW DFT in our DFT code. rev-vdW-DF2 made the structures and vibrations, from starts that learned potentials proposed, and r²SCAN+rVV10, optB88-vdW and RPBE are single points on those structures. optB88-vdW is close kin to rev-vdW-DF2, so their agreement shows little, and RPBE has no dispersion, so it binds large fragments too weakly. A star marks what is adsorbed. Each fragment is alone in its cell on a clean face, where a film that grows is crowded and rough. Energies are electronic, with no zero-point energy unless they say so. The slab is Ru64, with its lowest 32 atoms held, in a cell of 1.02 nm² by 25 Å, with a dipole correction. Its k-mesh is 2×2 shifted for structures and 3×3 shifted for energies, which are extrapolated from a Gaussian smearing of 0.2 eV. Each energy had a search for lower electronic states. rev-vdW-DF2's also tested for a magnet, and the other methods have spin only where it found one. Wavenumbers are with the slab held still, so by the reduced mass the stretch of a bond to one of its atoms is too low, by up to about half where that atom is much the lighter. Reactants and products are each at their lowest found, and apart, from runs that aren't among those timed here. Atoms count as bonded within 1.22 times the sum of their covalent radii plus 0.1 Å, and hollows of different stacking aren't told apart.", "search": "The learned potential PET-MAD began 18 scans and 40 guesses with the bonds half made, and refined the lowest, which it also tried at 24 other places. Another learned potential climbed from 32 copies of the lowest tops. DFT tried 3 of the lowest paths, and a lower one may exist. Moves between sites and conformers are taken to be faster than the step. One calculator jumped between all these structures, which is the likely cause of any warning on its trajectory's energy.", "known_errors": ["Against 15 barriers of small molecules on Ru, Rh, Ir and NiAl, derived from measurements (three are those of functionals that match molecular beams, one of them RPBE), the mean absolute error was 0.41 eV (46% of the mean size) in rev-vdW-DF2, 0.50 (55%) in r²SCAN+rVV10, 0.35 (39%) in optB88-vdW and 0.16 (18%) in RPBE. On average rev-vdW-DF2 put the 7 from the gas 0.56 eV (77%) too low, the 5 splittings on the surface 0.29 eV (31%) too low and the 3 recombinations 0.28 eV (22%) too high. In rev-vdW-DF2, 29 differences between them of over 0.2 eV (0.87 on average) were 58% off, and 86% had the right sign. So rev-vdW-DF2 missed our pass mark (0.2 eV and 25%, with differences under 50% off and 85% right in sign). RPBE met it. Trends between faces are barely tested. No measured case had a halogen, a precursor or a large ligand, or was on Mo or a silicide.", "A random 162 steps were searched again on PET-MAD alone, about three times as hard and from another seed. In rev-vdW-DF2 its top was over 0.1 eV lower (about 14% of a typical barrier) in 24, and that much higher in 11. Only 10 of the lower ones were converged saddles that lead to the products, and those were at most 0.5 eV lower.", "As a test of the program alone, VASP made r²SCAN+rVV10 single points on the same structures for 1099 steps of smaller fragments without spin. Its barriers differed from our DFT code's by a mean 0.004 eV (0.6% of their mean size), and by at most 0.03."], "outcome": "The top is a saddle that was converged on DFT's forces, with a negative curvature along its mode. DFT relaxations from its two sides gave the structures before and after it. Those could stop at 0.05 eV/Å, so either may be a shelf and no true minimum.", "top_above_the_reactants_eV": {"rev-vdW-DF2": 1.2, "r²SCAN+rVV10": 1.32, "optB88-vdW": 1.1, "RPBE": 0.96, "range": "0.36 eV, 31% of their mean size (0.22 eV without RPBE)"}, "reaction_energy_eV": {"rev-vdW-DF2": -0.05, "r²SCAN+rVV10": -0.14, "optB88-vdW": -0.05, "RPBE": -0.11, "range": "0.09 eV, of values near zero (0.09 eV without RPBE)", "signs": "agree"}, "rates": {"about": "By transition-state theory, at kT/h over the highest in free energy of the top and the two sides, with no tunnelling, diffusion or count of equivalent paths. Where two fragments meet, a constant is per site, and is to be multiplied by both coverages. The adsorbate's atoms vibrate harmonically on a rigid slab, with imaginary modes and those under 50 cm⁻¹ raised to that, which understates the entropy of what is loosely bound.", "°C": [200, 300, 400], "forward": {"rev-vdW-DF2_zero_point_change_to_the_top_eV": -0.07, "rev-vdW-DF2_prefactor_over_the_top_at_300_°C_per_s": "2.5e+13", "log10_rate_constant_per_s": {"rev-vdW-DF2": [1.3, 3.5, 5.0], "r²SCAN+rVV10": [0.0, 2.4, 4.1], "optB88-vdW": [2.4, 4.4, 5.8], "RPBE": [3.9, 5.6, 6.8], "range": [3.9, 3.2, 2.7], "range_without_RPBE": [2.4, 2.0, 1.7]}}, "backward": {"rev-vdW-DF2_zero_point_change_to_the_top_eV": -0.02, "rev-vdW-DF2_prefactor_over_the_top_at_300_°C_per_s": "1.6e+13", "log10_rate_constant_per_s": {"rev-vdW-DF2": [0.0, 2.4, 4.0], "r²SCAN+rVV10": [-2.2, 0.5, 2.5], "optB88-vdW": [1.1, 3.3, 4.8], "RPBE": [2.0, 4.0, 5.4], "range": [4.2, 3.5, 2.9], "range_without_RPBE": [3.3, 2.8, 2.3]}}}, "in_rev-vdW-DF2": {"apart": {"CCHC(C)CHCHCC*": "C to 3 Ru (×4); C to 1 Ru (×4)", "C*": "C to 3 Ru", "CCHCCHCHCC*": "C to 3 Ru (×3); C to 1 Ru (×3); C to 2 Ru"}, "along_the_path": {"before": {"eV_against_the_top_on_the_structures_mesh": -1.07, "parting_C7–C8_Å": 1.45, "bonded": "C to 3 Ru (×3); C to 2 Ru; C to 1 Ru (×2)"}, "top": {"eV_against_the_top_on_the_structures_mesh": 0.0, "parting_C7–C8_Å": 2.12, "bonded": "C to 3 Ru (×3); C to 2 Ru; C to 1 Ru (×2)"}, "after": {"eV_against_the_top_on_the_structures_mesh": -0.62, "parting_C7–C8_Å": 2.79, "bonded": "C to 3 Ru (×4); C to 2 Ru; C to 1 Ru (×2)"}}, "at_the_top": {"bonds_to_the_slab_Å": {"C1–Ru(s)": [1.93, 2.18, 2.2], "C2–Ru(s)": [2.18, 2.35], "C7–Ru(s)": [2.1], "C8–Ru(s)": [1.91, 1.93, 2.0], "C9–Ru(s)": [2.27], "C11–Ru(s)": [2.0, 2.02, 2.07]}, "own_bonds_Å": {"C1–C2": 1.35, "C2–C3": 1.42, "C3–C5": 1.37, "C5–C7": 1.42, "C7–C9": 1.44, "C9–C11": 1.44}, "bader_charge_e": -1.77, "bader_charges_e": {"C1": -0.45, "C2": -0.28, "C3": 0.04, "C5": 0.01, "C7": -0.14, "C8": -0.53, "C9": -0.08, "C11": -0.48}, "work_function_eV": {"clean": 5.3, "with_it": 4.66}, "d_band_centre_of_the_bonded_atoms_when_clean_eV": -1.46, "largest_move_of_a_slab_atom_Å": 0.2, "wavenumbers_cm-1": "222i 131 199 225 285 293 311 328 385 399 445 462 492 538 560 561 622 724 756 807 904 938 1061 1119 1169 1179 1285 1367 1476 1516 3018 3038 3061", "structure_Å": "C1 0.00 0.00 1.42; C2 0.16 1.27 1.86; C3 0.36 1.95 3.09; H4 0.36 1.34 3.99; C5 0.56 3.31 3.19; H6 0.78 3.74 4.17; C7 0.41 4.19 2.09; C8 -1.50 4.19 1.16; C9 0.68 5.60 2.17; H10 1.27 5.99 3.01; C11 0.00 6.50 1.28; Ru(s) -0.02 -1.37 0.07; Ru(s) -1.37 1.03 0.08; Ru(s) 1.35 1.05 0.04; Ru(s) 0.04 3.37 0.19; Ru(s) -2.81 3.32 0.08; Ru(s) -1.43 5.77 0.06; Ru(s) 1.43 5.69 0.03; Ru(s) -0.01 8.12 0.11"}}, "run_times": ["a search for a fragment's poses with the learned potential PET-MAD (75 atoms): 595 s on 16 vCPUs (AMD EPYC).", "a search for a step's saddles with the learned potential PET-MAD (75 atoms): 908 s on 16 vCPUs (AMD EPYC).", "rev-vdW-DF2 search for a saddle and its ends in our DFT code, with the learned potential PET-MAD choosing the steps, 2 runs (75 atoms): 553 to 617 s each on 16 vCPUs (AMD EPYC).", "rev-vdW-DF2 relaxation of a slab in our DFT code (64 atoms): 29 s on 16 vCPUs (AMD EPYC).", "rev-vdW-DF2 single point on a slab in our DFT code, with a search for lower electronic states, 3 runs (64 to 75 atoms): 18 to 446 s each on 16 vCPUs (AMD EPYC).", "r²SCAN+rVV10 single point on a slab in our DFT code, with a search for lower electronic states, 2 runs (64 to 75 atoms): 115 to 206 s each on 16 vCPUs (AMD EPYC).", "optB88-vdW single point on a slab in our DFT code, with a search for lower electronic states, 2 runs (64 to 75 atoms): 35 to 53 s each on 16 vCPUs (AMD EPYC).", "RPBE single point on a slab in our DFT code, with a search for lower electronic states, 2 runs (64 to 75 atoms): 31 to 50 s each on 16 vCPUs (AMD EPYC).", "searches for saddles and their ends with a learned potential, and not DFT (75 atoms): 22 s on one shared H100.", "rev-vdW-DF2 force constants of an adsorbate by finite differences in our DFT code, 2 runs (75 atoms): 562 to 564 s each on 16 vCPUs (AMD EPYC)."]}